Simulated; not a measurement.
{"formula": "Gd2SiO5", "space_group": "C2/c", "property": "infrared spectrum", "method": {"name": "r²SCAN, from the harmonic vibrations at Γ and the Born charges, with those charges from Berry phases, and with the electronic permittivity in HSE06", "program": "dft", "known_error": "In our tests of r²SCAN on 200 measured infrared and Raman lines of 41 crystals, half of the frequencies were within 1.6% and nine in ten within 7%, soft ones worst, but no intensity was compared with a measurement; none of those tests was on a magnet."}, "notes": ["In our tests HSE06's electronic permittivity was 5% below the measured one in MnO, and 7 to 25% below PBEsol+U's in four oxides.", "By symmetry, the optical modes are 24Ag + 24Bg, seen in Raman spectra alone; and 23Au + 22Bu, seen in infrared spectra alone.", "Only a few kinds of bond are examined in naming a mode's motion, so it may also stretch others.", "The lines are at their harmonic, transverse frequencies. Stability away from Γ wasn't calculated. Intensities are areas, averaged over directions and for a mole of the formula as it's written. A relative one has the largest as 100, and is null where symmetry forbids the line. Brackets give the direction of the field that is absorbed. Only the main shares of the kinetic energy are given.", "The remaining notes are on the crystal's structure and ground state.", "The gap in r²SCAN is typically 20 to 30% too narrow, by our tests.", "r²SCAN can choose the wrong magnetic order, or give one to a crystal that really has none."], "structure": {"cell": {"a": 14.57, "b": 6.811, "c": 10.578, "beta": 122.15}, "sites": [["Gd", "8f", 0.0369, 0.246, 0.4641], ["Gd", "8f", 0.1422, 0.1253, 0.8338], ["Si", "8f", 0.1806, 0.4102, 0.3089], ["O", "8f", 0.0181, 0.0947, 0.8978], ["O", "8f", 0.0909, 0.4966, 0.6465], ["O", "8f", 0.1186, 0.2138, 0.3174], ["O", "8f", 0.1987, 0.4367, 0.9388], ["O", "8f", 0.2049, 0.1433, 0.6729]], "relaxed_in": "r²SCAN", "starting_structure": "a calculated one from the Open Quantum Materials Database"}, "values": {"infrared_active_lines": 45, "strongest_line_cm-1": 961, "its_intensity_km_per_mol": 956, "total_intensity_km_per_mol": 6457, "highest_polar_longitudinal_frequency_cm-1": 1046, "lines": [{"frequency_cm-1": 38, "symmetry": "Bu (⊥ b)", "relative_intensity": 0, "raman_active": false, "kinetic_energy": "Gd 74%, O 23%"}, {"frequency_cm-1": 67, "symmetry": "Bg", "relative_intensity": null, "raman_active": true, "kinetic_energy": "Gd 86%"}, {"frequency_cm-1": 73, "symmetry": "Ag", "relative_intensity": null, "raman_active": true, "kinetic_energy": "Gd 77%, O 21%"}, {"frequency_cm-1": 82, "symmetry": "Au (∥ b)", "relative_intensity": 0, "raman_active": false, "kinetic_energy": "Gd 88%"}, {"frequency_cm-1": 82, "symmetry": "Bg", "relative_intensity": null, "raman_active": true, "kinetic_energy": "Gd 84%"}, {"frequency_cm-1": 84, "symmetry": "Bu (⊥ b)", "relative_intensity": 0, "raman_active": false, "kinetic_energy": "Gd 90%"}, {"frequency_cm-1": 86, "symmetry": "Au (∥ b)", "relative_intensity": 0, "raman_active": false, "kinetic_energy": "Gd 86%"}, {"frequency_cm-1": 97, "symmetry": "Ag", "relative_intensity": null, "raman_active": true, "kinetic_energy": "Gd 87%"}, {"frequency_cm-1": 115, "symmetry": "Au (∥ b)", "relative_intensity": 0, "raman_active": false, "kinetic_energy": "Gd 92%"}, {"frequency_cm-1": 117, "symmetry": "Ag", "relative_intensity": null, "raman_active": true, "kinetic_energy": "Gd 46%, O 41%"}, {"frequency_cm-1": 119, "symmetry": "Bu (⊥ b)", "relative_intensity": 0, "raman_active": false, "kinetic_energy": "Gd 81%, O 17%"}, {"frequency_cm-1": 119, "symmetry": "Bg", "relative_intensity": null, "raman_active": true, "kinetic_energy": "Gd 87%"}, {"frequency_cm-1": 125, "symmetry": "Bg", "relative_intensity": null, "raman_active": true, "kinetic_energy": "Gd 93%"}, {"frequency_cm-1": 138, "symmetry": "Ag", "relative_intensity": null, "raman_active": true, "kinetic_energy": "Gd 84%"}, {"frequency_cm-1": 140, "symmetry": "Ag", "relative_intensity": null, "raman_active": true, "kinetic_energy": "Gd 93%"}, {"frequency_cm-1": 142, "symmetry": "Bg", "relative_intensity": null, "raman_active": true, "kinetic_energy": "O 65%, Gd 23%"}, {"frequency_cm-1": 145, "symmetry": "Bu (⊥ b)", "relative_intensity": 4, "raman_active": false, "kinetic_energy": "O 70%, Gd 20%"}, {"frequency_cm-1": 151, "symmetry": "Bg", "relative_intensity": null, "raman_active": true, "kinetic_energy": "Gd 80%, O 16%"}, {"frequency_cm-1": 152, "symmetry": "Ag", "relative_intensity": null, "raman_active": true, "kinetic_energy": "Gd 68%, O 26%"}, {"frequency_cm-1": 156, "symmetry": "Au (∥ b)", "relative_intensity": 10, "raman_active": false, "kinetic_energy": "Gd 62%, O 30%"}, {"frequency_cm-1": 173, "symmetry": "Au (∥ b)", "relative_intensity": 4, "raman_active": false, "kinetic_energy": "Gd 78%, O 18%"}, {"frequency_cm-1": 175, "symmetry": "Bg", "relative_intensity": null, "raman_active": true, "kinetic_energy": "Gd 58%, O 41%"}, {"frequency_cm-1": 175, "symmetry": "Bu (⊥ b)", "relative_intensity": 1, "raman_active": false, "kinetic_energy": "Gd 93%"}, {"frequency_cm-1": 186, "symmetry": "Au (∥ b)", "relative_intensity": 4, "raman_active": false, "kinetic_energy": "O 52%, Gd 37%"}, {"frequency_cm-1": 191, "symmetry": "Ag", "relative_intensity": null, "raman_active": true, "kinetic_energy": "Gd 71%, O 27%"}, {"frequency_cm-1": 194, "symmetry": "Bg", "relative_intensity": null, "raman_active": true, "kinetic_energy": "O 81%"}, {"frequency_cm-1": 195, "symmetry": "Au (∥ b)", "relative_intensity": 0, "raman_active": false, "kinetic_energy": "O 91%", "motion": "turns SiO₄ groups"}, {"frequency_cm-1": 201, "symmetry": "Bu (⊥ b)", "relative_intensity": 28, "raman_active": false, "kinetic_energy": "O 79%"}, {"frequency_cm-1": 203, "symmetry": "Ag", "relative_intensity": null, "raman_active": true, "kinetic_energy": "O 75%, Gd 21%"}, {"frequency_cm-1": 211, "symmetry": "Bu (⊥ b)", "relative_intensity": 32, "raman_active": false, "kinetic_energy": "O 68%, Si 16%, Gd 15%", "motion": "shifts SiO₄ groups"}, {"frequency_cm-1": 211, "symmetry": "Bg", "relative_intensity": null, "raman_active": true, "kinetic_energy": "O 57%, Gd 43%"}, {"frequency_cm-1": 217, "symmetry": "Au (∥ b)", "relative_intensity": 27, "raman_active": false, "kinetic_energy": "O 54%, Gd 28%, Si 18%", "motion": "shifts SiO₄ groups"}, {"frequency_cm-1": 223, "symmetry": "Ag", "relative_intensity": null, "raman_active": true, "kinetic_energy": "O 78%, Si 15%", "motion": "stretches Gd–O"}, {"frequency_cm-1": 231, "symmetry": "Bu (⊥ b)", "relative_intensity": 12, "raman_active": false, "kinetic_energy": "O 74%, Gd 21%"}, {"frequency_cm-1": 234, "symmetry": "Au (∥ b)", "relative_intensity": 2, "raman_active": false, "kinetic_energy": "O 67%, Gd 17%, Si 16%", "motion": "shifts SiO₄ groups"}, {"frequency_cm-1": 246, "symmetry": "Ag", "relative_intensity": null, "raman_active": true, "kinetic_energy": "O 65%, Gd 22%"}, {"frequency_cm-1": 254, "symmetry": "Bg", "relative_intensity": null, "raman_active": true, "kinetic_energy": "O 63%, Si 30%", "motion": "shifts SiO₄ groups"}, {"frequency_cm-1": 264, "symmetry": "Bu (⊥ b)", "relative_intensity": 9, "raman_active": false, "kinetic_energy": "O 70%, Gd 17%", "motion": "stretches Gd–O"}, {"frequency_cm-1": 277, "symmetry": "Bu (⊥ b)", "relative_intensity": 22, "raman_active": false, "kinetic_energy": "O 76%", "motion": "stretches Gd–O"}, {"frequency_cm-1": 279, "symmetry": "Bg", "relative_intensity": null, "raman_active": true, "kinetic_energy": "O 77%, Si 16%", "motion": "stretches Gd–O"}, {"frequency_cm-1": 280, "symmetry": "Au (∥ b)", "relative_intensity": 10, "raman_active": false, "kinetic_energy": "O 76%", "motion": "stretches Gd–O"}, {"frequency_cm-1": 289, "symmetry": "Ag", "relative_intensity": null, "raman_active": true, "kinetic_energy": "O 72%, Si 20%", "motion": "shifts SiO₄ groups"}, {"frequency_cm-1": 290, "symmetry": "Bg", "relative_intensity": null, "raman_active": true, "kinetic_energy": "O 75%", "motion": "stretches Gd–O"}, {"frequency_cm-1": 293, "symmetry": "Bu (⊥ b)", "relative_intensity": 34, "raman_active": false, "kinetic_energy": "O 97%", "motion": "stretches Gd–O"}, {"frequency_cm-1": 305, "symmetry": "Ag", "relative_intensity": null, "raman_active": true, "kinetic_energy": "O 86%", "motion": "turns SiO₄ groups"}, {"frequency_cm-1": 315, "symmetry": "Au (∥ b)", "relative_intensity": 12, "raman_active": false, "kinetic_energy": "O 87%", "motion": "turns SiO₄ groups"}, {"frequency_cm-1": 333, "symmetry": "Bg", "relative_intensity": null, "raman_active": true, "kinetic_energy": "O 97%", "motion": "stretches Gd–O"}, {"frequency_cm-1": 333, "symmetry": "Au (∥ b)", "relative_intensity": 19, "raman_active": false, "kinetic_energy": "O 98%", "motion": "stretches Gd–O"}, {"frequency_cm-1": 345, "symmetry": "Ag", "relative_intensity": null, "raman_active": true, "kinetic_energy": "O 97%", "motion": "stretches Gd–O"}, {"frequency_cm-1": 357, "symmetry": "Bu (⊥ b)", "relative_intensity": 17, "raman_active": false, "kinetic_energy": "O 96%", "motion": "stretches Gd–O"}, {"frequency_cm-1": 361, "symmetry": "Bg", "relative_intensity": null, "raman_active": true, "kinetic_energy": "O 92%", "motion": "stretches Gd–O"}, {"frequency_cm-1": 364, "symmetry": "Au (∥ b)", "relative_intensity": 0, "raman_active": false, "kinetic_energy": "O 95%", "motion": "stretches Gd–O"}, {"frequency_cm-1": 379, "symmetry": "Ag", "relative_intensity": null, "raman_active": true, "kinetic_energy": "O 99%", "motion": "stretches Gd–O"}, {"frequency_cm-1": 388, "symmetry": "Ag", "relative_intensity": null, "raman_active": true, "kinetic_energy": "O 98%", "motion": "bends SiO₄ groups"}, {"frequency_cm-1": 392, "symmetry": "Bg", "relative_intensity": null, "raman_active": true, "kinetic_energy": "O 97%", "motion": "bends SiO₄ groups"}, {"frequency_cm-1": 398, "symmetry": "Bu (⊥ b)", "relative_intensity": 8, "raman_active": false, "kinetic_energy": "O 92%", "motion": "bends SiO₄ groups"}, {"frequency_cm-1": 403, "symmetry": "Au (∥ b)", "relative_intensity": 0, "raman_active": false, "kinetic_energy": "O 98%", "motion": "stretches Gd–O"}, {"frequency_cm-1": 408, "symmetry": "Ag", "relative_intensity": null, "raman_active": true, "kinetic_energy": "O 88%", "motion": "bends SiO₄ groups"}, {"frequency_cm-1": 417, "symmetry": "Bg", "relative_intensity": null, "raman_active": true, "kinetic_energy": "O 92%", "motion": "stretches Gd–O"}, {"frequency_cm-1": 430, "symmetry": "Au (∥ b)", "relative_intensity": 9, "raman_active": false, "kinetic_energy": "O 79%, Si 19%", "motion": "bends SiO₄ groups"}, {"frequency_cm-1": 447, "symmetry": "Bu (⊥ b)", "relative_intensity": 14, "raman_active": false, "kinetic_energy": "O 89%", "motion": "bends SiO₄ groups"}, {"frequency_cm-1": 485, "symmetry": "Bu (⊥ b)", "relative_intensity": 30, "raman_active": false, "kinetic_energy": "O 88%", "motion": "stretches Gd–O"}, {"frequency_cm-1": 486, "symmetry": "Au (∥ b)", "relative_intensity": 3, "raman_active": false, "kinetic_energy": "O 86%", "motion": "stretches Gd–O"}, {"frequency_cm-1": 495, "symmetry": "Bg", "relative_intensity": null, "raman_active": true, "kinetic_energy": "O 86%", "motion": "bends SiO₄ groups"}, {"frequency_cm-1": 504, "symmetry": "Bu (⊥ b)", "relative_intensity": 23, "raman_active": false, "kinetic_energy": "O 75%, Si 25%", "motion": "bends SiO₄ groups"}, {"frequency_cm-1": 507, "symmetry": "Ag", "relative_intensity": null, "raman_active": true, "kinetic_energy": "O 80%, Si 20%", "motion": "bends SiO₄ groups"}, {"frequency_cm-1": 512, "symmetry": "Ag", "relative_intensity": null, "raman_active": true, "kinetic_energy": "O 78%, Si 21%", "motion": "bends SiO₄ groups"}, {"frequency_cm-1": 523, "symmetry": "Au (∥ b)", "relative_intensity": 1, "raman_active": false, "kinetic_energy": "O 76%, Si 22%", "motion": "bends SiO₄ groups"}, {"frequency_cm-1": 523, "symmetry": "Bu (⊥ b)", "relative_intensity": 11, "raman_active": false, "kinetic_energy": "O 79%, Si 19%", "motion": "bends SiO₄ groups"}, {"frequency_cm-1": 533, "symmetry": "Bg", "relative_intensity": null, "raman_active": true, "kinetic_energy": "O 78%, Si 21%", "motion": "stretches Gd–O"}, {"frequency_cm-1": 533, "symmetry": "Bg", "relative_intensity": null, "raman_active": true, "kinetic_energy": "O 78%, Si 22%", "motion": "bends SiO₄ groups"}, {"frequency_cm-1": 544, "symmetry": "Ag", "relative_intensity": null, "raman_active": true, "kinetic_energy": "O 76%, Si 23%", "motion": "bends SiO₄ groups"}, {"frequency_cm-1": 546, "symmetry": "Au (∥ b)", "relative_intensity": 9, "raman_active": false, "kinetic_energy": "O 84%", "motion": "bends SiO₄ groups"}, {"frequency_cm-1": 551, "symmetry": "Bu (⊥ b)", "relative_intensity": 18, "raman_active": false, "kinetic_energy": "O 79%, Si 20%", "motion": "bends SiO₄ groups"}, {"frequency_cm-1": 559, "symmetry": "Bg", "relative_intensity": null, "raman_active": true, "kinetic_energy": "O 85%", "motion": "bends SiO₄ groups"}, {"frequency_cm-1": 567, "symmetry": "Ag", "relative_intensity": null, "raman_active": true, "kinetic_energy": "O 89%", "motion": "stretches Gd–O"}, {"frequency_cm-1": 570, "symmetry": "Au (∥ b)", "relative_intensity": 11, "raman_active": false, "kinetic_energy": "O 84%", "motion": "bends SiO₄ groups"}, {"frequency_cm-1": 861, "symmetry": "Bu (⊥ b)", "relative_intensity": 13, "raman_active": false, "kinetic_energy": "O 85%", "motion": "stretches Si–O"}, {"frequency_cm-1": 864, "symmetry": "Bu (⊥ b)", "relative_intensity": 38, "raman_active": false, "kinetic_energy": "O 73%, Si 27%", "motion": "stretches Si–O"}, {"frequency_cm-1": 866, "symmetry": "Bg", "relative_intensity": null, "raman_active": true, "kinetic_energy": "O 88%", "motion": "stretches Si–O"}, {"frequency_cm-1": 871, "symmetry": "Au (∥ b)", "relative_intensity": 4, "raman_active": false, "kinetic_energy": "O 95%", "motion": "stretches Si–O"}, {"frequency_cm-1": 875, "symmetry": "Ag", "relative_intensity": null, "raman_active": true, "kinetic_energy": "O 93%", "motion": "stretches Si–O"}, {"frequency_cm-1": 878, "symmetry": "Au (∥ b)", "relative_intensity": 33, "raman_active": false, "kinetic_energy": "O 65%, Si 35%", "motion": "stretches Si–O antisymmetrically"}, {"frequency_cm-1": 886, "symmetry": "Bg", "relative_intensity": null, "raman_active": true, "kinetic_energy": "O 71%, Si 29%", "motion": "stretches Si–O antisymmetrically"}, {"frequency_cm-1": 888, "symmetry": "Ag", "relative_intensity": null, "raman_active": true, "kinetic_energy": "O 67%, Si 33%", "motion": "stretches Si–O antisymmetrically"}, {"frequency_cm-1": 893, "symmetry": "Bu (⊥ b)", "relative_intensity": 42, "raman_active": false, "kinetic_energy": "O 57%, Si 43%", "motion": "stretches Si–O antisymmetrically"}, {"frequency_cm-1": 904, "symmetry": "Au (∥ b)", "relative_intensity": 54, "raman_active": false, "kinetic_energy": "O 57%, Si 43%", "motion": "stretches Si–O antisymmetrically"}, {"frequency_cm-1": 922, "symmetry": "Ag", "relative_intensity": null, "raman_active": true, "kinetic_energy": "O 60%, Si 40%", "motion": "stretches Si–O antisymmetrically"}, {"frequency_cm-1": 947, "symmetry": "Ag", "relative_intensity": null, "raman_active": true, "kinetic_energy": "O 57%, Si 43%", "motion": "stretches Si–O antisymmetrically"}, {"frequency_cm-1": 948, "symmetry": "Bg", "relative_intensity": null, "raman_active": true, "kinetic_energy": "O 59%, Si 41%", "motion": "stretches Si–O antisymmetrically"}, {"frequency_cm-1": 953, "symmetry": "Au (∥ b)", "relative_intensity": 2, "raman_active": false, "kinetic_energy": "O 57%, Si 43%", "motion": "stretches Si–O antisymmetrically"}, {"frequency_cm-1": 961, "symmetry": "Bu (⊥ b)", "relative_intensity": 100, "raman_active": false, "kinetic_energy": "O 59%, Si 41%", "motion": "stretches Si–O antisymmetrically"}, {"frequency_cm-1": 982, "symmetry": "Bg", "relative_intensity": null, "raman_active": true, "kinetic_energy": "O 59%, Si 41%", "motion": "stretches Si–O antisymmetrically"}]}, "ground_state": {"method": "r²SCAN", "program": "dft", "energy_above_hull_meV_per_atom": 0, "magnetic_order": "antiferromagnetic"}, "notes_on_the_results": {"notes": ["The Born charges, as means over directions and each element's atoms, are 3.85 for Gd, 3.29 for Si and −2.20 for O. A line's dipole needn't follow from the mean Born charges, since their principal values run from −3.18 to −1.21 for O."]}, "run_times": {"this_property": ["r²SCAN finite-difference Γ-point phonons with their ground state (32 atoms, 24 k-points, spin-polarised): 52 min on 16 vCPUs (AMD EPYC).", "r²SCAN single point with Berry-phase polarisation, 49 runs (32 atoms, 4×4×4 k-mesh, spin-polarised): 3.6 to 14 min each on 16 vCPUs, summing to 4.4 h.", "HSE06 single point (32 atoms, 12 k-points, spin-polarised): 93 s on 16 vCPUs (AMD EPYC).", "HSE06 DFPT permittivity and Born charges with their ground state (32 atoms, 12 k-points, spin-polarised): 24 min on 32 vCPUs (AMD EPYC).", "Together these used 97 vCPU-hours."]}}